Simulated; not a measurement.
{"formula": "Y3Au2In2", "space_group": "Cmmm", "property": "plasma frequency and Fermi velocity", "method": {"name": "r²SCAN", "program": "The DFT code and BoltzTraP2 26.3.1", "known_error": "In our tests on 28 metals, its plasma frequencies missed the measured ones by 13% in the median and were mostly too high, most of all in the magnets Fe and FeSn, at 1.7 and 2.6 times the measured."}, "notes": ["BoltzTraP2 interpolated the bands from 3349 irreducible k-points. The sums over the Fermi surface are at 300 K, without spin–orbit coupling. The plasma frequency is Drude's, unscreened. All electrons are taken to have one mean free path λ, which isn't calculated. Correlations that make electrons heavier are left out.", "These are the figures of the magnetic order that is given, and can change much with that order.", "The remaining notes are on the crystal's structure and ground state.", "r²SCAN can give a metal moments that are too large, or that the real one lacks, and can choose the wrong order."], "values": {"plasma_frequency_eV": 3.47, "rms_fermi_velocity_1e5_m_per_s": 4.54, "resistivity_times_mean_free_path_1e-16_ohm_m2": 20.7, "lowest_plasma_frequency_eV": 2.34, "highest_plasma_frequency_eV": 3.94, "resistivity_times_mean_free_path_along_best_axis_1e-16_ohm_m2": 16.4, "resistivity_times_mean_free_path_along_worst_axis_1e-16_ohm_m2": 37.2}, "structure": {"cell": {"a": 4.415, "b": 21.985, "c": 3.516}, "sites": [["Y", "2a", 0, 0, 0], ["Y", "4i", 0, 0.165, 0], ["Au", "4j", 0, 0.2885, 0.5], ["In", "4j", 0, 0.42, 0.5]], "relaxed_in": "r²SCAN", "starting_structure": "a calculated one from the Alexandria database"}, "ground_state": {"method": "r²SCAN", "program": "dft", "energy_above_hull_meV_per_atom": 61, "magnetic_order": "antiferromagnetic"}, "notes_on_the_results": {"notes": ["The plasma frequency is 3.94 eV along c, 3.88 along a and 2.34 along b, with a root mean square of 3.47. On their own k-mesh, these sums have 0.54 states per eV and atom at the Fermi level.", "The resistivity times λ is 16.4 × 10⁻¹⁶ Ω m² along a, 17.6 along c and 37.2 along b, with a harmonic mean of 20.7."]}, "run_times": {"this_property": ["r²SCAN single point with band energies, 15 runs (14 atoms, 280 k-points, spin-polarised): from 34 s (bands at 64 k-points) to 99 s (bands at 558 k-points) on 16 vCPUs (AMD EPYC), summing to 19 min.", "BoltzTraP2, band interpolation and Boltzmann transport, 4 runs (14 atoms, 20 bands): from 4 s (64 irreducible k-points) to 13 s (1,183 irreducible k-points) on 4 vCPUs (AMD EPYC), summing to 30 s.", "BoltzTraP2, band interpolation and Boltzmann transport (14 atoms, 20 bands, 3,349 irreducible k-points): 33 s on 32 vCPUs (AMD EPYC).", "Together these used 5.4 vCPU-hours."]}}